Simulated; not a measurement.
{"formula": "CeIrAl", "space_group": "Pnma", "property": "Mössbauer parameters", "of": {"nucleus": "193Ir"}, "method": {"name": "r²SCAN", "program": "dft", "known_error": "These runs use the DFT code's usual PAW data, as the ground state did."}, "notes": ["The hyperfine field rests on the calculated magnetic order, leaves out its orbital and dipolar parts, which can be as large, and isn't given as a value. It has hardly been tested at this nucleus, and may be several times off.", "Spin–orbit coupling is left out, which can move the gradients at and beside Ce and Ir. In our tests it moved some heavy elements' by next to nothing, and Bi's in Bi₂Se₃ by over half.", "The gradients are those of the magnetic state, whose order, uneven filling of the orbitals or slight distortion can give a site a gradient or an asymmetry that the structure's symmetry forbids.", "A range runs over a site's atoms, which the magnetic state makes differ.", "The remaining notes are on the crystal's structure and ground state.", "r²SCAN leaves the 4f electron of trivalent Ce at the Fermi level, which can make an insulator a metal. A partly filled 4f shell has several states in r²SCAN, and a calculation can end in one that is up to 0.1 eV per atom above the lowest."], "caution": "The crystal's structure or ground state is in some doubt; see the notes after the results.", "values": {"sites": {"Ir": {"isomer_shift_mm_per_s": 1.77, "quadrupole_splitting_mm_per_s": {"from": 6.1, "to": 6.43}, "Vzz_1e21_V_per_m2": {"from": 39.5, "to": 41.7}, "asymmetry": {"from": 0.03, "to": 0.08}, "contact_hyperfine_field_T": null}}}, "structure": {"cell": {"a": 6.883, "b": 4.33, "c": 7.929}, "sites": [["Ce", "4c", 0.0379, 0.25, 0.1805], ["Ir", "4c", 0.2624, 0.25, 0.8818], ["Al", "4c", 0.1329, 0.25, 0.5607]], "relaxed_in": "r²SCAN", "starting_structure": "a calculated one from the Materials Project"}, "ground_state": {"method": "r²SCAN", "program": "dft", "energy_above_hull_meV_per_atom": 0, "magnetic_order": "antiferromagnetic", "kind_of_order_is_decided_in_this_method": false}, "notes_on_the_results": {"notes": ["The parameters are for atoms at rest. Velocities are for the γ ray of 73 keV. The splitting has the sign of eQVzz, for the ground level's tabulated quadrupole moment Q of +751 mb (Stone, IAEA, INDC(NDS)-0833, 2021).", "At Ir the calculation gives a contact hyperfine field of size 0.2 to 2.0 T.", "By Löwdin's projections in the DFT code, Ir's d orbitals hold 8.05 electrons, and dxy + dx²−y² − (dxz + dyz)/2 − dz² is 0.00, with z along the axis of Vzz. These counts move charge from anions to cations, so they compare only between sites with like neighbours, and to about 0.03 electron. A positive imbalance makes Vzz more positive, but uneven p orbitals, which aren't counted, often outweigh it.", "The isomer shift is against Ir metal, from the density at the nucleus by a straight line that is fitted to the measured shifts of 7 sites. So few sites make the known error itself unsure, and five of them are complex ions, which we calculated in salts of our own choice.", "The remaining notes are on the crystal's structure and ground state.", "The magnetic order is undecided, since the lowest states are too close to rank with confidence. DFT often gives a metal weak moments that the real one lacks, so this one's may not be real.", "In its magnetic order, a distortion shifts atoms by up to 0.03 Å, which is averaged out in the structure that is given."]}, "run_times": {"this_property": ["r²SCAN single point with electric field gradients (24 atoms, 400 k-points, spin-polarised): 3.8 min on 16 vCPUs (Intel Xeon).", "r²SCAN single point with electric field gradients on a coarser k-mesh as a check (24 atoms, 192 k-points, spin-polarised): 94 s on 16 vCPUs (Intel Xeon).", "r²SCAN single point (24 atoms, 192 k-points, spin-polarised): 3.6 min on 16 vCPUs (AMD EPYC).", "Together these used 2.4 vCPU-hours."]}}